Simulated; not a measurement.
{"formula": "CaV2(HPO4)(PO4)2", "space_group": "P2_1/c", "property": "refractive index and optical absorption", "method": {"name": "r²SCAN+U by independent particles, moved to HSE06's gap, without excitons, local fields, phonons or spin–orbit coupling", "program": "dft", "known_error": "We have no test on magnets, and in our tests on 54 other crystals with direct gaps over 1.2 eV, it missed the refractive index measured below the gap by 3% on average."}, "notes": ["The onsets share the error of HSE06's gap. In our tests on seven magnetic oxides of Ti or V, HSE06's gap was 0.9 to 2.2 eV wider than the measured one.", "Coordinates of k are in the reciprocal axes of the conventional cell.", "The remaining notes are on the crystal's structure and ground state.", "In our tests on oxides, the gap in r²SCAN with a U missed measured ones by 0.5 eV on average, and was about as often too wide as too narrow.", "r²SCAN+U can choose the wrong magnetic order, or give one to a crystal that really has none."], "caution": "Some of these results are doubtful; see the notes after them.", "structure": {"cell": {"a": 6.353, "b": 20.133, "c": 8.951, "beta": 133.67}, "sites": [["Ca", "4e", 0.2095, 0.0785, 0.064], ["V", "4e", 0.336, 0.0973, 0.7366], ["V", "4e", 0.345, 0.7093, 0.4079], ["H", "4e", 0.3292, 0.0672, 0.4166], ["P", "4e", 0.1435, 0.2488, 0.0848], ["P", "4e", 0.1637, 0.5496, 0.2832], ["P", "4e", 0.2931, 0.6231, 0.88], ["O", "4e", 0.0149, 0.1052, 0.7235], ["O", "4e", 0.0083, 0.7029, 0.3775], ["O", "4e", 0.0497, 0.5208, 0.3727], ["O", "4e", 0.0766, 0.7102, 0.1097], ["O", "4e", 0.0928, 0.0788, 0.4293], ["O", "4e", 0.3189, 0.6022, 0.727], ["O", "4e", 0.3225, 0.2017, 0.0726], ["O", "4e", 0.3397, 0.5001, 0.2743], ["O", "4e", 0.3536, 0.1995, 0.7657], ["O", "4e", 0.3783, 0.6934, 0.949], ["O", "4e", 0.3922, 0.6055, 0.4333], ["O", "4e", 0.5054, 0.5757, 0.0737]], "relaxed_in": "r²SCAN+U (U = 1 eV on V)", "starting_structure": "a calculated one from the Materials Project"}, "values": {"refractive_index_at_long_wavelengths": 1.76, "electronic_permittivity": 3.1, "refractive_index_at_589_nm": 1.79, "refractive_index_at_589_nm_by_polarisation": {"nearly perpendicular to the ab plane": 1.76, "along b": 1.78, "at 4° from a": 1.84}, "birefringence_at_long_wavelengths": 0.065, "birefringence_at_589_nm": 0.081, "abbe_number": 24, "onset_of_direct_absorption_at_1_per_μm_eV": 2.93, "onset_above_band_gap_eV": 0.06, "onset_of_direct_absorption_at_10_per_μm_eV": 4.97, "direct_absorption_at_589_nm_per_μm": 0, "efficiency_of_an_ideal_solar_cell_0.5_μm_thick_by_direct_absorption_percent": 2.9}, "ground_state": {"method": "r²SCAN+U", "program": "dft", "energy_above_hull_meV_per_atom": 2, "magnetic_order": "antiferromagnetic"}, "notes_on_the_results": {"notes": ["Every transition is moved up by 1.58 eV, which makes the least direct gap 2.93 eV, as in HSE06. The band gap in HSE06 is 2.87 eV, and without phonons nothing is absorbed between the two.", "The transition across r²SCAN+U's least direct gap, at the zone-boundary point k = (0.5, 0, −0.5), is forbidden or nearly so: its Kane energy 2|p|²/m is under 0.01 eV. No transition at that point up to 3.0 eV higher has a mean Kane energy of 1 eV.", "Some polarisation reaches 1 per μm at 2.93 eV, and each has done so by 3.56 eV. But they don't all reach it at once until 4.68 eV.", "Up to 10 eV, the mean ε₂, smoothed by 0.1 eV, has peaks of 0.49 at 3.0 eV, 0.98 at 5.1 eV, 1.1 at 6.8 eV and 2.1 at 8.2 eV.", "The mean indices, the absorption, its onsets and the efficiency are from n and k averaged over the three principal polarisations, whose permittivities are the eigenvalues of the complex tensor. The electronic permittivity is the mean of those eigenvalues in the static limit, and so needn't be the mean index squared.", "Sunlight (AM1.5G) offers 2.6 mA/cm² above the band gap of 2.87 eV, of which a film 500 nm thick on a mirror, with no reflection at its front, absorbs 1.3 by direct transitions. With only the radiative loss of a perfect absorber with that gap, a film's efficiency would be 2.9%. That is as uncertain as the absorption near the edge.", "The shift exceeds the gap that it corrects, so the strength of the absorption near the edge is uncertain. Where that absorption is strong, the index is uncertain too, even at long wavelengths. In a magnet one shift for all transitions is crude, and those within an ion's own shell, which colour many such crystals, are missing."]}, "run_times": {"this_property": ["HSE06 single point with band energies (76 atoms, 9 k-points, bands at 7 k-points, spin-polarised): 3.5 min on 32 vCPUs (AMD EPYC).", "r²SCAN+U single point with independent-particle optics (76 atoms, 60 k-points, 30-point k-mesh for the optics, 501 bands, k·p interpolation between the k-points, spin-polarised): 8.8 min on 16 vCPUs (AMD EPYC).", "r²SCAN+U single point with independent-particle optics (76 atoms, 60 k-points, 1 k-point for the optics, 152 empty bands, spin-polarised): 16 min on 16 vCPUs (AMD EPYC).", "Together these used 8.5 vCPU-hours."]}}